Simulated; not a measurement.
{"formula": "GeIrSe", "space_group": "P2_1", "property": "point defect", "of": {"defect": "S on Se's site", "site": ["Se", "2a", 0.3368, 0.2591, 0.9382]}, "method": {"name": "HSE06 supercell at one k-point, with the atoms held where r²SCAN left them after a search in PBEsol, and corrected for its size", "program": "VASP 6.6.1, with our DFT code for the band gap and the permittivities, and pydefect 0.10.1 for the correction"}, "notes": ["An electron that might trap itself beside it wasn't sought. Only the nearest neighbours are listed, so longer bonds may be left out.", "The remaining notes are on the crystal's structure and ground state.", "With spin–orbit coupling a gap in r²SCAN is usually too narrow, so it needn't be nearer the real one than the gap without."], "structure": {"cell": {"a": 6.167, "b": 6.13, "c": 6.267, "beta": 113.92}, "sites": [["Ge", "2a", 0.1481, 0, 0.1285], ["Ge", "2a", 0.345, 0.494, 0.4279], ["Ir", "2a", 0.2708, 0.139, 0.5432], ["Ir", "2a", 0.2771, 0.64, 0.0442], ["Se", "2a", 0.1539, 0.7529, 0.6243], ["Se", "2a", 0.3368, 0.2591, 0.9382]], "relaxed_in": "r²SCAN", "starting_structure": "a calculated one from the Alexandria database"}, "values": {"host_band_gap_eV": 1.35, "stable_charges": [0], "transition_levels": []}, "ground_state": {"method": "r²SCAN", "program": "our DFT code", "energy_above_hull_meV_per_atom": 43, "magnetic_order": "none"}, "notes_on_the_results": {"notes": ["Charges from +2 to −2 were calculated, in a supercell of 72 atoms whose images lie 11.5 Å apart. There, at one mean-value k-point, away from Γ, VASP relaxed 16 defect structures with PBEsol, and then, with r²SCAN, the best at each charge that the defect held. A relaxation stops, often at its first step in the second functional, once it is predicted to gain under 4 meV more in the first or 8 meV in the second, and that gain is counted. One that runs out of steps may have up to 50 meV left. The size correction (after Kumagai and Oba) uses a static permittivity of 24 to 25 by axis. Of two sites it is on the one that is lowest at a charge of 0, by 0.27 eV in PBEsol. Its other charges were started only there, and on another site its levels may differ.", "VASP then ran HSE06 on one of the defect's structures and on the perfect cell, with the atoms held. Those are the states that were stable in r²SCAN or might become so, and the hybrid hasn't tested any other charge. The valence-band top is the perfect cell's highest level, moved by r²SCAN's step from its k-point to the true top, and the gap of 1.4 eV is HSE06's by our DFT code. These values leave out spin–orbit coupling, which narrows the ground state's gap by 0.14 eV.", "The defect is neutral at every Fermi level, with no level found in the gap. No positive state was found to be stable in the gap. No negative state was found to be stable in the gap.", "Counting from the valence-band top, the study from r²SCAN's energies, in the same gap, has no level in the gap.", "At a charge of 0, it has 3 Ir at 2.36 to 2.44 Å and 1 Ge at 2.50 Å, where Se had 3 Ir at 2.45 to 2.49 Å and 1 Ge at 2.53 Å.", "The remaining notes are on the crystal's structure and ground state.", "The crystal lies 43 meV per atom above another structure of this formula, one built by analogy with a form of IrGeAs, in space group P2_1/c.", "At its size, the gap in r²SCAN is typically 20 to 40% too narrow, by our tests, and can be under half the real one."], "on_the_method": {"known_error": "This sort of defect wasn't checked systematically, but donors' levels deeper than 0.1 eV were 0.3 eV from measured ones on average, and anion vacancies' 0.5 eV."}}, "run_times": {"this_property": ["Our DFT code, r²SCAN single point (12 atoms, 48 k-points): 11 s on 4 vCPUs (AMD EPYC).", "Our DFT code, HSE06 single point with band energies (12 atoms, 72 k-points, bands at 7 k-points): 3.8 min on 16 vCPUs (AMD EPYC).", "Our DFT code, r²SCAN single point with band energies (12 atoms, 96 k-points, bands at 4 k-points): 20 s on 4 vCPUs (AMD EPYC).", "Our DFT code, r²SCAN DFPT Γ-point phonons, permittivity and Born charges with their ground state (12 atoms, 5×5×5 k-mesh, further k-points of its own for the field's response): 2.1 min on 16 vCPUs (AMD EPYC).", "pydefect, finite-size charge corrections, 12 runs: 2 to 4 s each on 4 vCPUs (AMD EPYC), summing to 33 s.", "Its runs, timed or not, include those on the perfect crystal, and the semilocal search for the defect's structures."]}}